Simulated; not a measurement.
{"formula": "K2(OH)Br", "space_group": "P2_1/m", "property": "point defect", "of": {"defect": "Br on O's site"}, "method": {"name": "HSE06 supercell at one k-point, with the atoms held where r²SCAN left them after a search in PBEsol, and corrected for its size", "program": "VASP 6.6.1, with our DFT code for the band gap and the permittivities, and pydefect 0.10.1 for the correction"}, "notes": ["Charges from +1 to −1 were calculated, in a supercell of 50 atoms whose images lie 10.0 Å apart. There, at one mean-value k-point, away from Γ, VASP relaxed eleven defect structures with PBEsol, and then, with r²SCAN, the best at each charge that the defect held. A relaxation stops, often at its first step in the second functional, once it is predicted to gain under 4 meV more in the first or 8 meV in the second, and that gain is counted. One that runs out of steps may have up to 50 meV left. The size correction (after Kumagai and Oba) uses a static permittivity of 5.4 to 6.2 by axis.", "Only the nearest neighbours are listed, so longer bonds may be left out.", "The remaining notes are on the crystal's structure and ground state.", "The gap in r²SCAN is typically 20 to 30% too narrow, by our tests."], "caution": "Some of these results are doubtful; see the notes after them.", "structure": {"cell": {"a": 6.71, "b": 4.248, "c": 8.47, "beta": 108.15}, "sites": [["K", "2e", 0.205, 0.25, 0.3818], ["K", "2e", 0.2098, 0.25, 0.966], ["O", "2e", 0.8135, 0.25, 0.8281], ["H", "2e", 0.6622, 0.25, 0.7887], ["Br", "2e", 0.6784, 0.25, 0.3]], "relaxed_in": "r²SCAN", "starting_structure": "a calculated one from the Materials Project"}, "values": {"host_band_gap_eV": 5.17, "stable_charges": [1, 0, -1], "transition_levels": [{"charges": "+1/0", "above_valence_band_eV": 3.56, "below_conduction_band_eV": 1.62}, {"charges": "0/-1", "above_valence_band_eV": 3.72, "below_conduction_band_eV": 1.46}]}, "ground_state": {"method": "r²SCAN", "program": "our DFT code", "energy_above_hull_meV_per_atom": 3, "magnetic_order": "none"}, "notes_on_the_results": {"notes": ["VASP then ran HSE06 on three of the defect's structures and on the perfect cell, with the atoms held. Those are the states that were stable in r²SCAN or might become so, and the hybrid hasn't tested any other charge. The valence-band top is the perfect cell's highest level, moved by r²SCAN's step from its k-point to the true top, and the gap of 5.2 eV is HSE06's by our DFT code.", "As the Fermi level rises through the gap, the defect's charge goes from +1 to 0, then −1. (+1/0) lies 3.56 eV above the valence-band top and 1.62 eV below the conduction-band bottom. (0/−1) lies 3.72 eV above the valence-band top and 1.46 eV below the conduction-band bottom.", "Counting from the valence-band top, the study from r²SCAN's energies, in the same gap, has (+1/0) at 3.34 eV; (0/−1) at 3.74 eV.", "At a charge of +1, it has 1 H at 1.71 Å, where O had 1 H at 0.96 Å, and lies 0.4 Å off the site, and one H atom has moved 1.3 Å away from the defect's site. At a charge of 0, with one unpaired electron and 59% of the atoms' spin on one H, it has 1 H at 2.23 Å and 5 K at 2.99 to 3.15 Å, where O had 1 H at 0.96 Å and 5 K at 2.55 to 2.78 Å, and lies 0.3 Å off the site, and one H atom has moved 1.5 Å away from the defect's site. At a charge of −1, it has 5 K at 2.97 to 3.48 Å and 1 H at 3.18 Å, where O had 1 H at 0.96 Å and 5 K at 2.55 to 2.78 Å, and lies 1.2 Å off the site, and one H atom has moved 1.6 Å away from the defect's site.", "The charge 0 is stable by only 0.08 eV, which is within this method's error, so it may not be stable at all. HSE06 often makes so wide a gap too narrow, by a few tenths of an eV or, in the widest, by over 2 eV, so levels may lie further from one edge or both than is given, and one just inside the true gap may be missed."], "on_the_method": {"known_error": "This sort of defect wasn't checked systematically, but donors' levels deeper than 0.1 eV were 0.3 eV from measured ones on average, and anion vacancies' 0.5 eV."}}, "run_times": {"this_property": ["Our DFT code, r²SCAN single point (10 atoms, 36 k-points): 10 s on 4 vCPUs (Intel Xeon).", "Our DFT code, HSE06 single point with band energies (10 atoms, 30 k-points, bands at 3 k-points): 43 s on 16 vCPUs (Intel Xeon).", "Our DFT code, r²SCAN single point with band energies (10 atoms, 96 k-points, bands at 4 k-points): 13 s on 4 vCPUs (Intel Xeon).", "Our DFT code, r²SCAN DFPT Γ-point phonons, permittivity and Born charges with their ground state (10 atoms, 36 k-points, further k-points of its own for the field's response): 19 s on 16 vCPUs (AMD EPYC).", "pydefect, finite-size charge corrections, 11 runs: 1 to 3 s each on 4 vCPUs, summing to 22 s.", "Its runs, timed or not, include those on the perfect crystal, and the semilocal search for the defect's structures."]}}